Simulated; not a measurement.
{"formula": "Ir2S3", "space_group": "Pbcn", "property": "point defect", "of": {"defect": "Se on S's site", "site": ["S", "8d", 0.1502, 0.1093, 0.391]}, "method": {"name": "r²SCAN supercell at one k-point, searched from several starting structures in PBEsol, corrected for its size, and set against HSE06's band edges", "program": "VASP 6.6.1, with our DFT code for the band edges and the permittivity, and pydefect 0.10.1 for the correction", "known_error": "This sort of defect wasn't checked systematically, but donors' levels deeper than 0.1 eV were 0.4 eV from measured ones on average, and anion vacancies' 0.6 eV; formation energies were 0.5 eV off for Schottky and Frenkel pairs, nearly all in halides, and a like calculation of neutral oxygen vacancies was 0.8 eV off."}, "notes": ["An electron that might trap itself beside it wasn't sought. Only the nearest neighbours are listed, so longer bonds may be left out."], "caution": "Some of these results are doubtful; see the notes after them.", "values": {"host_band_gap_eV": 1.78, "stable_charges": [0], "transition_levels": [], "formation_energy_with_fermi_level_at_valence_band_top_eV": {"0": 0.24}, "formation_energy_with_fermi_level_in_mid_gap_eV": 0.24, "growth_for_these_energies": {"favours_the_defect": "most", "chemical_potentials_from_elements_at_0_K_eV": {"Se": -0.62, "S": -0.84}, "in_equilibrium_with": ["elemental Ir", "solid IrSe₂ from the Materials Project"]}}, "structure": {"cell": {"a": 8.502, "b": 6.027, "c": 6.167}, "sites": [["Ir", "8d", 0.1078, 0.2493, 0.0297], ["S", "4c", 0, 0.5452, 0.25], ["S", "8d", 0.1502, 0.1093, 0.391]], "relaxed_in": "r²SCAN", "starting_structure": "a calculated one from the Materials Project"}, "ground_state": {"method": "r²SCAN", "program": "our DFT code", "energy_above_hull_meV_per_atom": 0, "magnetic_order": "none"}, "notes_on_the_results": {"notes": ["Charges from +2 to −2 were calculated, in a supercell of 80 atoms whose images lie 12.1 Å apart. There, at one mean-value k-point, away from Γ, VASP relaxed 14 defect structures with PBEsol, and then, with r²SCAN, the best at each charge that the defect held. A relaxation stops, often at its first step in the second functional, once it is predicted to gain under 4 meV more in the first or 8 meV in the second, and that gain is counted. One that runs out of steps may have up to 50 meV left. The size correction (after Kumagai and Oba) uses a static permittivity of 16.7 to 18.4 by axis. Of two sites it is on the one that is lowest at a charge of 0, by 0.14 eV in PBEsol. Its other charges were started only there, and on another site its levels may differ.", "Aligned by the mean electrostatic potential, HSE06's valence-band top lies 0.42 eV below r²SCAN's, and its conduction-band bottom 0.32 eV above r²SCAN's, whose gap is 1.04 eV with the supercell's settings. These values leave out spin–orbit coupling, which narrows the ground state's gap by 0.04 eV. Unless it is said below, a deep level stays put while those edges move, so its depth changes by that edge's shift.", "The defect is neutral at every Fermi level, with no level in the gap.", "At a charge of 0, it has 4 Ir at 2.42 to 2.47 Å, where S had 4 Ir at 2.35 to 2.41 Å.", "Another form of this crystal is 1 meV per atom lower, so this one may be unstable to a distortion that this supercell can't hold.", "The remaining notes are on the crystal's structure and ground state.", "At its size, the gap in r²SCAN is typically 20 to 40% too narrow, by our tests, and can be under half the real one."]}, "run_times": {"this_property": ["Our DFT code, r²SCAN single point (20 atoms, 36 k-points): 16 s on 4 vCPUs (AMD EPYC).", "Our DFT code, HSE06 single point with band energies (20 atoms, 64 k-points, bands at 3 k-points): 4.0 min on 16 vCPUs (AMD EPYC).", "Our DFT code, r²SCAN single point with band energies (20 atoms, 64 k-points, bands at 4 k-points): 18 s on 4 vCPUs (AMD EPYC).", "Our DFT code, r²SCAN DFPT Γ-point phonons, permittivity and Born charges with their ground state (20 atoms, 72 k-points, further k-points of its own for the field's response): 2.4 min on 16 vCPUs (AMD EPYC).", "pydefect, finite-size charge corrections, 12 runs: 2 to 3 s each on 4 vCPUs, summing to 29 s.", "Its runs, timed or not, include those on the perfect crystal, and any on an element, but not those behind its hull of competing phases."]}}